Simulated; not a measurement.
{"material": "Hf0.5Zr0.5O2 with Sr on 6.25% of the cation sites and compensating vacancies on 3.12% of the O sites, as a (111) film at +2% biaxial strain", "series": ["Hf0.5Zr0.5O2 with n Sr on cation sites and n anion vacancies, in a cell of 32 formula units, as a (111) film at +2% strain: the number n changes", "Hf0.5Zr0.5O2 with 2 Sr on cation sites and 2 anion vacancies, in a cell of 32 formula units, as a (111) film: the strain changes", "Fluorite oxides with 2 Sr on cation sites and 2 anion vacancies, in a cell of 32 formula units, as a (111) film at +2% strain: the host changes", "Hf0.5Zr0.5O2 with 2 X on cation sites and 2 anion vacancies, in a cell of 32 formula units, as a (111) film at +2% strain: the element X changes"], "method": "Plane-wave PAW DFT in our DFT code, with static nuclei, in a neutral periodic cell of 32 formula units, Hf15Zr15Sr2O62. Structures were searched with the learned potential PET-MAD, which also proposed the steps, and relaxed on r²SCAN+rVV10's forces at the k-point (¼, ¼, ¼). Values in r²SCAN, PBEsol and LDA are each relaxed again in that functional, on its own lattice, and HSE06's are single points on the r²SCAN+rVV10 structures. Energies, gaps and charges are taken on four k-points that include Γ, after a search for lower electronic states, which also tries spin in the main method, and in the others if the gap is narrow. A gap is between the last filled and the first empty level there, a defect's included. The smooth cutoff is centred at 570 eV, or 510 eV in HSE06. The film is a bulk cell with no surfaces, whose plane is held at this strain from the same composition's stress-free polar phase (positive is tensile). It can stretch and shear out of that plane. The polar phase's long axis is a, its polar and spacer layers alternate along b, and its polar axis is c. Space groups are those of the pure oxides. The starting state was tested for a plateau by relaxing its atoms further, towards 0.001 eV/Å, and then its cell if they moved, and any fall of over 0.5 meV per formula unit was kept. The reversed states and any minimum on a route weren't tested so. The cations are in one fixed quasi-random arrangement. Coordinations are Hoppe's effective ones, with their weighted bond lengths. The dopants' and vacancies' sites aren't searched again in the reversed state, so it can differ in energy. Uniform reversal is a climbing elastic band on which the rows of anions along c are held in step, as is the ions' net shift along a and b. The atoms are otherwise free. A barrier is its top over the starting state. That top wasn't tested for a second unstable direction, so a lower way may lie beside it. The polarisation is half the charge that a reversal moves along c, by Berry phases. Those phases, and the images' and the reversed state's energies, are at (¼, ¼, ¼). The steepest slope is the field along c at which the band's own path would run downhill throughout. Nothing is relaxed in a field, so it only estimates the intrinsic coercive field. Real films switch by nuclei and moving walls, at lower fields. The free path holds no atoms, and its barrier depends on the cell's size. It was searched with PET-MAD, on which its way between the saddles rests. The other methods have only the saddle that is highest in the main one.", "known_errors": ["The checks against measurements give mean differences, for r²SCAN+rVV10 unless another method is named. Our marks were set beforehand. A value's is in brackets, and changes between compositions or stresses have to be within 50% of their size, with 80% going the right way.", "The polarisation by the tetragonal route, against spontaneous ones inferred from Y-doped HfO2 films: 12% off on 3 values (mark 20%). This met our marks.", "That polarisation, against √3 times the remanent one of (111) HfO2 films with Ce, Y or Zr: 2.1 times as large on 5 values (mark 20%); the changes are 46% off; 2 of 2 go the right way. This missed our marks. A remanent value counts only the part of a film that is polar and switches.", "The steepest slope of a uniform reversal's energy against its polarisation, on the route where it's least, against the coercive fields along c of (111) HfO2 films with Ce, Y or Zr: 7.7 times as large on 5 values (mark 50%). This missed our marks. Films switch by nuclei and moving walls.", "Barriers have no measured values. Other dopants weren't checked, nor the effects of vacancies or strain.", "VASP's r²SCAN+rVV10 differs by 4% on 22 barriers (of 74 meV per formula unit on average).", "In undoped crystals, on 24 barriers (of 106 meV per formula unit on average), the differences from the RPA are 5% for r²SCAN+rVV10, 7% for r²SCAN, 5% for PBEsol, 9% for LDA and 12% for HSE06.", "The free path is searched twice, the second time harder, and the lower sound one is kept. ", "Our DFT code warns that the Berry phases' mesh is coarse, but 2×2×4 k-points changed 15 polarisations by 0.3% at most.", "Another quasi-random arrangement of the dopants changed 48 uniform barriers by 11% on average, and 37 meV per formula unit at most."], "doubts": ["Some of these results are doubtful; see the notes after them."], "starting_state": {"r²SCAN+rVV10": {"a_b_c_A": [5.308, 5.09, 5.145], "angles_deg": [91.4, 91.6, 91.4], "volume_per_cation_site_A3": 34.72, "by_element": {"Sr": {"coordination": 6.3, "bond_A": 2.474, "bader_charge_e": 1.6}, "Hf": {"coordination": 6.5, "bond_A": 2.134, "bader_charge_e": 2.73}, "Zr": {"coordination": 6.3, "bond_A": 2.143, "bader_charge_e": 2.68}, "O": {"coordination": 3.2, "bond_A": 2.142, "bader_charge_e": -1.36}}, "mean_anion_shifts_from_fluorite_A": {"tetragonal_along_a": 0.349, "polar_along_c": 0.25, "antipolar_along_c": 0.25}, "mean_stress_in_the_plane_GPa": 5.6}, "gap_eV": {"r²SCAN+rVV10": 4.01, "HSE06": 5.11}}, "uniform_reversal": {"by the tetragonal structure": {"motion": "The threefold oxygens go back through their fluorite sites, and the same layers end polar.", "no_band_to_a_reversed_state": "In r²SCAN+rVV10 the reversed state relaxed to a structure nearer to the tetragonal phase. It ended 0.31 Å rms from the pure tetragonal phase, with 2 atoms over 0.7 Å from its sites, and 16% of the way to the polar phase.", "barrier_to_the_tetragonal_phase_meV_per_formula_unit": {"r²SCAN+rVV10": 2.0, "HSE06": 1.5}, "r²SCAN+rVV10": {"tetragonal_minimum": "a distorted one, in which only 40% of the Hf and Zr that could have eight bonds keep them", "anions'_mean_travel_against_the_cations_A": 0.214, "effective_charge_of_an_anion_over_that_travel_e": -1.98, "images": {"charge_switched_uC_per_cm2": [0.0, 5.3, 11.9, 18.4, 23.8, 31.6, 37.9], "energy_meV_per_formula_unit": [0.0, 1.0, 0.9, 1.4, 1.9, -1.3, -6.1], "largest_force_left_eV_per_A": 0.04}}, "top": {"r²SCAN+rVV10": {"a_b_c_A": [5.246, 5.108, 5.137], "angles_deg": [91.3, 92.4, 91.9], "volume_per_cation_site_A3": 34.36, "by_element": {"Sr": {"coordination": 7.1, "bond_A": 2.483, "bader_charge_e": 1.6}, "Hf": {"coordination": 6.3, "bond_A": 2.12, "bader_charge_e": 2.72}, "Zr": {"coordination": 6.4, "bond_A": 2.146, "bader_charge_e": 2.69}, "O": {"coordination": 3.2, "bond_A": 2.139, "bader_charge_e": -1.36}}, "mean_anion_shifts_from_fluorite_A": {"tetragonal_along_a": 0.3, "polar_along_c": 0.112, "antipolar_along_c": 0.119}, "mean_stress_in_the_plane_GPa": 2.2}, "gap_eV": {"r²SCAN+rVV10": 4.36, "HSE06": 5.48}}}, "with the layers changing roles": {"motion": "The spacer layers turn polar as the polar ones turn into spacers. Halfway is the Pbcn structure, or the tetragonal one where the antipolar shift vanishes.", "barrier_meV_per_formula_unit": {"r²SCAN+rVV10": 35.8, "r²SCAN": 38.2, "HSE06": 31.8}, "antipolar_shift_near_halfway_A": {"r²SCAN+rVV10": 0.1, "r²SCAN": 0.11}, "r²SCAN+rVV10": {"polarisation_normal_to_the_film_uC_per_cm2": 19.5, "anions'_mean_travel_against_the_cations_A": 0.39, "effective_charge_of_an_anion_over_that_travel_e": -1.98, "images": {"charge_switched_uC_per_cm2": [0.0, -0.7, 0.5, 1.3, 3.6, 7.5, 13.3, 21.2, 32.0, 45.7, 58.4, 63.4, 69.0], "energy_meV_per_formula_unit": [0.0, 0.1, 0.1, 0.3, 1.2, 2.8, 5.7, 10.5, 14.9, 26.2, 35.7, 34.3, 32.7], "largest_force_left_eV_per_A": 0.03}}, "top": {"r²SCAN+rVV10": {"a_b_c_A": [5.273, 5.119, 5.128], "angles_deg": [91.3, 92.2, 91.5], "volume_per_cation_site_A3": 34.55, "by_element": {"Sr": {"coordination": 6.6, "bond_A": 2.457, "bader_charge_e": 1.6}, "Hf": {"coordination": 6.1, "bond_A": 2.116, "bader_charge_e": 2.72}, "Zr": {"coordination": 6.2, "bond_A": 2.134, "bader_charge_e": 2.69}, "O": {"coordination": 3.1, "bond_A": 2.132, "bader_charge_e": -1.36}}, "mean_anion_shifts_from_fluorite_A": {"tetragonal_along_a": 0.312, "polar_along_c": -0.076, "antipolar_along_c": 0.15}, "mean_stress_in_the_plane_GPa": 2.4}, "gap_eV": {"r²SCAN+rVV10": 4.28, "HSE06": 5.42}}}, "across the cation planes": {"motion": "The threefold oxygens go on through a plane of cations, by the Pbcm structure. That moves charge the opposite way to the other two routes.", "barrier_meV_per_formula_unit": {"r²SCAN+rVV10": 140.5, "r²SCAN": 153.9, "LDA": 141.0, "HSE06": 161.3}, "r²SCAN+rVV10": {"polarisation_normal_to_the_film_uC_per_cm2": 37.5, "anions'_mean_travel_against_the_cations_A": 0.738, "effective_charge_of_an_anion_over_that_travel_e": -2.01, "images": {"charge_switched_uC_per_cm2": [0.0, 7.4, 17.3, 29.6, 45.0, 63.5, 82.2, 98.9, 112.5, 124.1, 132.5], "energy_meV_per_formula_unit": [0.0, 6.6, 37.1, 88.0, 127.0, 140.3, 128.8, 93.8, 46.7, 10.6, 1.1], "largest_force_left_eV_per_A": 0.06}}, "top": {"r²SCAN+rVV10": {"a_b_c_A": [5.354, 5.03, 5.097], "angles_deg": [92.7, 91.6, 91.6], "volume_per_cation_site_A3": 34.25, "by_element": {"Sr": {"coordination": 6.0, "bond_A": 2.482, "bader_charge_e": 1.6}, "Hf": {"coordination": 6.2, "bond_A": 2.124, "bader_charge_e": 2.71}, "Zr": {"coordination": 5.9, "bond_A": 2.131, "bader_charge_e": 2.66}, "O": {"coordination": 3.0, "bond_A": 2.124, "bader_charge_e": -1.35}}, "mean_anion_shifts_from_fluorite_A": {"tetragonal_along_a": 0.334, "polar_along_c": 0.599, "antipolar_along_c": 0.591}, "mean_stress_in_the_plane_GPa": 5.9}, "gap_eV": {"r²SCAN+rVV10": 3.91, "HSE06": 4.97}}}}, "easiest_uniform_route": {"r²SCAN+rVV10": "with the layers changing roles", "r²SCAN": "with the layers changing roles", "HSE06": "with the layers changing roles"}, "lowest_free_path_found": {"search": "PET-MAD relaxed 8 paths, towards 2 reversed states. The one that was kept, by its r²SCAN+rVV10 top, began as the route across the cation planes, taken by single rows of oxygen. It has 10 high summits in PET-MAD, of which r²SCAN+rVV10 refined 1.", "barrier_meV_per_formula_unit": {"r²SCAN+rVV10": 27.1, "r²SCAN": 32.9, "LDA": 26.5, "HSE06": 30.1}, "PET-MAD": {"deepest_well_on_the_way_under_both_polar_states_meV_per_formula_unit": 4}, "r²SCAN+rVV10": {"barrier_eV_per_cell": 0.87, "barrier_over_the_lowest_uniform_one": 0.76, "rows_of_oxygen_at_the_top": {"under a fifth of the way": 1, "on their way": 2, "over four fifths of the way": 5}}, "top": {"r²SCAN+rVV10": {"a_b_c_A": [5.335, 5.048, 5.136], "angles_deg": [92.0, 91.4, 91.6], "volume_per_cation_site_A3": 34.54, "by_element": {"Sr": {"coordination": 6.5, "bond_A": 2.499, "bader_charge_e": 1.61}, "Hf": {"coordination": 6.4, "bond_A": 2.124, "bader_charge_e": 2.72}, "Zr": {"coordination": 6.4, "bond_A": 2.144, "bader_charge_e": 2.67}, "O": {"coordination": 3.2, "bond_A": 2.136, "bader_charge_e": -1.36}}, "mean_anion_shifts_from_fluorite_A": {"tetragonal_along_a": 0.269, "polar_along_c": 0.828, "antipolar_along_c": 0.822}, "mean_stress_in_the_plane_GPa": 4.0}, "gap_eV": {"r²SCAN+rVV10": 4.31, "HSE06": 5.41}}}, "changes": {"from": "Hf0.5Zr0.5O2 with Sr on 6.25% of the cation sites and compensating vacancies on 3.12% of the O sites, as a (111) film at 0% biaxial strain", "the barrier to uniform reversal with the layers changing roles, in meV per formula unit": {"r²SCAN+rVV10": -23.7, "r²SCAN": -17.8, "HSE06": -21.5, "methods_agree_on_the_sign": "yes among these, but there is no value in LDA", "note": "The other case's record lists a doubt on this."}, "the barrier to uniform reversal across the cation planes, in meV per formula unit": {"r²SCAN+rVV10": 7.7, "r²SCAN": 12.8, "LDA": 6.8, "HSE06": 7.7, "methods_agree_on_the_sign": "yes"}, "the barrier on the lowest free path found, in meV per formula unit": {"r²SCAN+rVV10": 3.0, "r²SCAN": 3.5, "LDA": 2.0, "HSE06": -4.4, "methods_agree_on_the_sign": "no"}, "the polarisation that reverses across the cation planes, in μC/cm²": {"r²SCAN+rVV10": 4.0, "r²SCAN": 9.5, "LDA": 3.6, "methods_agree_on_the_sign": "yes"}}, "r²SCAN+rVV10_structure_at_the_top_with_the_layers_changing_roles": {"cell_A": [[10.544, -0.059, -0.177], [-0.216, 10.234, -0.177], [-0.216, -0.059, 10.253]], "fractional_positions": {"Sr": "0.9934 0.9833 0.0098; 0.2539 0.4915 0.2600", "Hf": "0.0167 0.0071 0.5180; 0.9892 0.2636 0.7770; 0.0245 0.4888 0.5173; 0.9888 0.7589 0.2835; 0.2664 0.2605 0.5235; 0.2571 0.7498 0.5118; 0.4936 0.2502 0.2848; 0.4903 0.2690 0.7861; 0.5012 0.5260 0.0165; 0.5115 0.5028 0.5319; 0.4998 0.7617 0.2880; 0.7432 0.0018 0.7594; 0.7556 0.2399 0.0094; 0.7627 0.2571 0.5226; 0.7529 0.7437 0.0293", "Zr": "0.9798 0.2541 0.2719; 0.0069 0.5054 0.0231; 0.0108 0.7319 0.7429; 0.2320 0.9976 0.2719; 0.2423 0.9863 0.7616; 0.2354 0.2221 0.9946; 0.2387 0.4925 0.7867; 0.2629 0.7646 0.0275; 0.4959 0.0217 0.0298; 0.5076 0.0063 0.5256; 0.4973 0.7564 0.7691; 0.7376 0.0076 0.2618; 0.7303 0.4967 0.2764; 0.7455 0.5002 0.7811; 0.7581 0.7486 0.5161", "O": "0.1545 0.1119 0.1255; 0.0756 0.1042 0.3607; 0.1832 0.1027 0.6066; 0.1107 0.1206 0.8571; 0.0775 0.3636 0.1437; 0.1363 0.3562 0.4102; 0.1096 0.3662 0.6540; 0.1351 0.3640 0.9021; 0.1696 0.6022 0.0790; 0.0932 0.6242 0.3882; 0.1657 0.6206 0.6339; 0.0747 0.5835 0.8486; 0.1172 0.8421 0.1546; 0.1466 0.8735 0.3993; 0.1048 0.8704 0.6358; 0.1493 0.8502 0.8787; 0.3991 0.1785 0.1166; 0.3354 0.1483 0.3689; 0.4282 0.1538 0.6247; 0.3549 0.1263 0.8707; 0.4030 0.3781 0.4122; 0.3575 0.3880 0.6611; 0.3821 0.3811 0.9182; 0.4123 0.6608 0.1293; 0.3589 0.6551 0.3847; 0.4157 0.6401 0.6287; 0.3533 0.6334 0.8814; 0.3522 0.9180 0.1373; 0.3967 0.8956 0.3922; 0.3572 0.8812 0.6439; 0.4123 0.8811 0.8979; 0.6380 0.1429 0.1403; 0.5877 0.1102 0.3784; 0.6716 0.1177 0.6204; 0.6031 0.1336 0.8834; 0.5316 0.4115 0.1734; 0.6459 0.3669 0.4030; 0.6056 0.3769 0.6594; 0.6353 0.3886 0.9115; 0.6538 0.6232 0.1384; 0.5976 0.6227 0.3969; 0.6659 0.6210 0.6419; 0.6054 0.6382 0.8911; 0.5935 0.8876 0.1472; 0.6504 0.8723 0.3963; 0.6035 0.8789 0.6518; 0.6963 0.8902 0.9089; 0.8781 0.1363 0.1338; 0.8339 0.1428 0.3812; 0.9246 0.1434 0.6219; 0.8538 0.1334 0.8696; 0.8138 0.3781 0.1490; 0.8918 0.3902 0.3990; 0.8563 0.3822 0.6571; 0.8829 0.3804 0.9023; 0.9129 0.6365 0.1314; 0.8343 0.6459 0.3671; 0.9118 0.6286 0.6065; 0.8525 0.6599 0.8798; 0.8463 0.8714 0.1589; 0.8975 0.8809 0.4131; 0.8606 0.8727 0.6783"}}, "notes_on_the_results": {"doubts": ["In LDA, the reversed state of the route with the layers changing roles relaxed to a structure nearer to the tetragonal phase. It ended 0.32 Å rms from the pure tetragonal phase, with 2 atoms over 0.7 Å from its sites, and 16% of the way to the antipolar phase."]}, "run_times": ["tighter r²SCAN+rVV10 relaxations of the phases in our DFT code, 6 runs (94 atoms): 69 to 101 s each on 8 vCPUs (AMD EPYC, AMD EPYC 9755).", "one route's r²SCAN+rVV10 relaxations and elastic bands in our DFT code, with starts and steps from PET-MAD, 3 runs (94 atoms): 1,036 to 1,306 s each on 8 vCPUs (AMD EPYC 9755).", "a search for paths with PET-MAD, and its r²SCAN+rVV10 saddles in our DFT code, 2 runs (94 atoms): 614 to 1,614 s each on 16 vCPUs (AMD EPYC 9755, Intel Xeon 6975P-C).", "r²SCAN+rVV10 single points in our DFT code, with a search for lower electronic states and Bader charges (94 atoms): 2,036 s on 8 vCPUs (AMD EPYC 9755).", "the phases, bands and saddle relaxed again in r²SCAN, in our DFT code, with steps from PET-MAD (94 atoms): 1,724 s on 8 vCPUs (AMD EPYC 9755).", "tighter r²SCAN relaxations of the phases in our DFT code (94 atoms): 388 s on 8 vCPUs (AMD EPYC 9755).", "r²SCAN single points in our DFT code, with a search for lower electronic states (94 atoms): 944 s on 8 vCPUs (AMD EPYC 9755).", "the phases, bands and saddle relaxed again in PBEsol, in our DFT code, with steps from PET-MAD (94 atoms): 1,081 s on 8 vCPUs (AMD EPYC 9755).", "tighter PBEsol relaxations of the phases in our DFT code (94 atoms): 328 s on 8 vCPUs (AMD EPYC 9755).", "PBEsol single points in our DFT code, with a search for lower electronic states (94 atoms): 169 s on 8 vCPUs (AMD EPYC 9755).", "the phases, bands and saddle relaxed again in LDA, in our DFT code, with steps from PET-MAD (94 atoms): 861 s on 8 vCPUs (AMD EPYC 9755).", "tighter LDA relaxations of the phases in our DFT code (94 atoms): 227 s on 8 vCPUs (AMD EPYC 9755).", "LDA single points in our DFT code, with a search for lower electronic states (94 atoms): 196 s on 8 vCPUs (AMD EPYC 9755).", "HSE06 single points in our DFT code, with a search for lower electronic states, 2 runs (94 atoms): 14 to 75 s each on one H100.", "r²SCAN+rVV10 single points in our DFT code, with a search for lower electronic states and Berry phases (94 atoms): 2,171 s on 8 vCPUs (Intel Xeon 6975P-C).", "r²SCAN single points in our DFT code, with a search for lower electronic states and Berry phases (94 atoms): 1,984 s on 8 vCPUs (AMD EPYC 9755).", "PBEsol single points in our DFT code, with a search for lower electronic states and Berry phases (94 atoms): 331 s on 8 vCPUs (AMD EPYC 9755).", "LDA single points in our DFT code, with a search for lower electronic states and Berry phases (94 atoms): 156 s on 8 vCPUs (AMD EPYC 9755)."]}